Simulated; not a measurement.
{"formula": "Bi2Se2S", "space_group": "R3m", "property": "point defect", "of": {"defect": "Pb on Bi's site", "site": ["Bi", "3a", 0, 0, 0.1981]}, "method": {"name": "HSE06 supercell at one k-point, with the atoms held where r²SCAN+rVV10 left them after a search in PBEsol, and corrected for its size", "program": "VASP 6.6.1, with our DFT code for the band gap and the permittivities, and pydefect 0.10.1 for the correction"}, "notes": ["Spin–orbit coupling is left out, and could move a level in the 6p shell of Pb by half an eV or more, though hardly one in its 6s shell.", "Only the nearest neighbours are listed, so longer bonds may be left out.", "The remaining notes are on the crystal's structure and ground state.", "The ground state's two gaps alone don't show whether spin–orbit coupling has inverted the bands.", "Without spin–orbit coupling, the gap in r²SCAN+rVV10 of a compound of Pb, Bi or Po can be far wider than the real one, as it is in PbTe and Bi₂Te₃.", "With spin–orbit coupling a gap in r²SCAN+rVV10 is usually too narrow, unless the bands are inverted, so it needn't be nearer the real one than the gap without."], "caution": "Some of these results are doubtful; see the notes after them.", "values": {"host_band_gap_eV": 1.11}, "structure": {"cell": {"a": 4.104, "c": 28.899}, "sites": [["Bi", "3a", 0, 0, 0], ["Bi", "3a", 0, 0, 0.1981], ["Se", "3a", 0, 0, 0.3876], ["Se", "3a", 0, 0, 0.5985], ["S", "3a", 0, 0, 0.8168]], "relaxed_in": "r²SCAN+rVV10", "starting_structure": "a calculated one from the Open Quantum Materials Database"}, "ground_state": {"method": "r²SCAN+rVV10", "program": "our DFT code", "energy_above_hull_meV_per_atom": 23, "magnetic_order": "none"}, "notes_on_the_results": {"notes": ["Charges from +1 to −1 were calculated, in a supercell of 50 atoms whose images lie 10.9 Å apart. There, at one mean-value k-point, away from Γ, VASP relaxed ten defect structures with PBEsol, and then, with r²SCAN+rVV10, the best at each charge that the defect held. A relaxation stops, often at its first step in the second functional, once it is predicted to gain under 4 meV more in the first or 8 meV in the second, and that gain is counted. One that runs out of steps may have up to 50 meV left. The size correction (after Kumagai and Oba) uses a static permittivity of 13 to 83 by axis. Of two sites it is on the one that is lowest at a charge of −1, by 0.07 eV in PBEsol. Its other charges were started only there, and on another site its levels may differ.", "VASP then ran HSE06 on three of the defect's structures and on the perfect cell, with the atoms held. Those are the states that were stable in r²SCAN or might become so, and the hybrid hasn't tested any other charge. The valence-band top is the perfect cell's highest level, moved by r²SCAN's step from its k-point to the true top, and the gap of 1.1 eV is HSE06's by our DFT code. These values leave out spin–orbit coupling, which narrows the ground state's gap by 0.65 eV.", "A carrier is widely spread in the hybrid. In so small a cell its exchange with itself and the size correction then make its level too deep, so that isn't settled.", "A charge of +1 isn't counted, since its last carriers are probably the band's own, which only so small a cell holds near the defect.", "As the Fermi level rises through the gap, the defect's charge seems to go from +1 to −1. (+1/−1) isn't settled, and came out 0.04 eV above the valence-band top and 1.07 eV below the conduction-band bottom. It takes more than one electron at once, but there the charge 0 lies 0.02 eV higher, so near that a negative U isn't shown.", "Counting from the valence-band top, the study from r²SCAN+rVV10's energies, in the same gap, has (0/−1) shallow, under 0.01 eV from the valence-band top by a hydrogen-like model.", "At a charge of −1, it has 3 S at 2.86 Å and 3 Se at 3.15 Å, where Bi had 3 S at 2.75 Å and 3 Se at 3.06 Å. At a charge of +1, it has 3 S at 2.72 Å and 3 Se at 3.04 to 3.07 Å, where Bi had 3 S at 2.75 Å and 3 Se at 3.06 Å.", "At a charge of +1 a carrier has a wide orbital, which in so small a cell gains up to 0.09 eV too much by exchange with itself, so it may be bound that much less.", "The remaining notes are on the crystal's structure and ground state.", "The crystal lies 23 meV per atom above another structure of this formula, one built by analogy with a form of Bi₂Te₂S, in space group R-3m."], "on_the_method": {"known_error": "Only two deep acceptors' levels were checked, which were 0.06 and 0.13 eV deeper than measured."}}, "run_times": {"this_property": ["Our DFT code, r²SCAN single point, 2 runs (5 atoms): 7 s (100 k-points) and 9 s (338 k-points) on 4 vCPUs (AMD EPYC).", "Our DFT code, r²SCAN single point with band energies, 2 runs (5 atoms, 200 k-points): 10 s (bands at 7 k-points) and 19 s (bands at 104 k-points) on 4 vCPUs (AMD EPYC).", "Our DFT code, HSE06 single point with band energies (5 atoms, 121 k-points, bands at 5 k-points): 90 s on 16 vCPUs (AMD EPYC).", "Our DFT code, r²SCAN single point with band energies (5 atoms, 144 k-points, bands at 4 k-points): 7 s on 4 vCPUs (AMD EPYC).", "Our DFT code, r²SCAN DFPT Γ-point phonons, permittivity and Born charges with their ground state (5 atoms, 200 k-points, 675-point k-mesh for the density and further k-points of its own for the field's response): 69 s on 16 vCPUs (AMD EPYC).", "pydefect, finite-size charge corrections, 11 runs: 2 to 3 s each on 4 vCPUs, summing to 26 s.", "Its runs, timed or not, include those on the perfect crystal, and the semilocal search for the defect's structures."]}}